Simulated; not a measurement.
{"formula": "K3SmGa3B12S12I", "space_group": "P6_322", "property": "band gap", "method": {"name": "HSE06, without phonons or spin–orbit coupling, but for the values that name the coupling", "program": "our DFT code", "known_error": "In our tests on six semiconductors with 4f electrons in the core, HSE06's gap was narrower than the measured one, mostly an edge of absorption, by 0.35 eV on average and by up to 0.6."}, "notes": ["Real 4f levels can lie within the gap, and absorb light below it.", "The remaining notes are on the crystal's structure and ground state.", "Sm is calculated as trivalent, with its 4f electrons held in the core, so their moment and levels are left out. Its PAW file is pslibrary's, regenerated with an added f projector that was set by agreement with VASP.", "Sm's empty 4f level may really lie below the conduction band, and narrow the gap.", "The ground state's values with spin–orbit coupling are our DFT code's without it, plus the changes that VASP finds in r²SCAN, since our DFT code can't add it with our PAW files that hold 4f electrons in the core."], "values": {"band_gap_eV": 3.45, "gap_type": "direct", "valence_top_at": "Γ", "conduction_bottom_at": "Γ", "least_direct_gap_eV": 3.45, "band_gap_with_spin_orbit_eV": 3.44, "least_direct_gap_with_spin_orbit_eV": 3.44}, "measured": ["Measured: optical gap 2.35 eV (diffuse reflectance)."], "structure": {"cell": {"a": 12.94, "c": 9.311}, "sites": [["K", "6g", 0.782, 0, 0], ["Sm", "2c", "1/3", "2/3", 0.25], ["Ga", "6g", 0.4601, 0, 0], ["B", "12i", 0.2047, 0.5365, 0.7842], ["B", "12i", 0.2527, 0.5889, 0.6064], ["S", "12i", 0.0671, 0.3936, 0.8212], ["S", "12i", 0.1589, 0.5072, 0.447], ["I", "2b", 0, 0, 0.25]], "relaxed_in": "r²SCAN", "starting_structure": "a measured one from the Crystallography Open Database"}, "ground_state": {"method": "r²SCAN", "program": "our DFT code", "energy_above_hull_meV_per_atom": 0, "band_gap_eV": 2.78, "band_gap_with_spin_orbit_eV": 2.77, "magnetic_order_without_4f_moments": "none"}, "notes_on_the_results": {"notes": ["The gap with spin–orbit coupling is HSE06's, less the 0.01 eV that the coupling takes from the gap in VASP's r²SCAN on this structure. That is only an estimate. The least direct gap with it is estimated in the same way. The coupling can't be added in our DFT code, since our PAW files with 4f electrons in the core are only scalar-relativistic."]}, "run_times": {"this_property": ["Our DFT code, HSE06 single point with band energies (64 atoms, 2×2×2 k-mesh, bands at 3 k-points): 14 min on 32 vCPUs (AMD EPYC)."]}}